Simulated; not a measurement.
{"formula": "Si2ON2", "space_group": "Cmc2_1", "property": "point defect", "of": {"defect": "N vacancy"}, "method": {"name": "DD-RSH-CAM supercell at one k-point, with the atoms relaxed from where r²SCAN left them after a search in PBEsol, and corrected for its size, with r²SCAN's changes of energy in a larger supercell of 160 atoms", "program": "VASP 6.6.1, with our DFT code for the band gap and the permittivities, and pydefect 0.10.1 for the correction", "known_error": "Seven anion vacancies' levels were 0.2 eV from measured ones on average; those tests had no larger supercell and no relaxation in the hybrid."}, "notes": ["Charges from +3 to −3 were calculated, in a supercell of 80 atoms whose images lie 10.5 Å apart. There, at one mean-value k-point, away from Γ, VASP relaxed 18 defect structures with PBEsol, and then, with r²SCAN, the best at each charge that the defect held. A relaxation stops, often at its first step in the second functional, once it is predicted to gain under 4 meV more in the first or 8 meV in the second, and that gain is counted. One that runs out of steps may have up to 50 meV left. The size correction (after Kumagai and Oba) uses a static permittivity of 5.3 to 6.4 by axis.", "In our tests on nine oxides of Zn, Cd or main-group metals, DD-RSH-CAM's gap was always wider than the measured one, by 0.7 eV on average. So this gap may be too wide, and levels may lie nearer one edge or both than is given.", "The remaining notes are on the crystal's structure and ground state.", "The gap in r²SCAN is typically 20 to 30% too narrow, by our tests."], "caution": "Some of these results are doubtful; see the notes after them.", "values": {"host_band_gap_eV": 8.13, "stable_charges": [1, 0, -1, -2], "further_charges_may_be_stable": true, "transition_levels": [{"charges": "+1/0", "above_valence_band_eV": 4.05, "below_conduction_band_eV": 4.09}, {"charges": "0/-1", "above_valence_band_eV": 4.79, "below_conduction_band_eV": 3.34}, {"charges": "-1/-2", "above_valence_band_eV": 7.3, "below_conduction_band_eV": 0.84}], "capture_of_a_carrier": {"charge_before": 1, "captures": "electron", "zero_phonon_line_eV": 4.09, "relaxation_energy_eV": 1.42, "mean_phonon_energy_meV": 82, "huang_rhys_factor": 17.3, "classical_barrier_to_nonradiative_capture_eV": 1.25, "emission_peak_if_radiative_eV": 2.67, "emission_width_at_300_K_eV": 0.84}}, "structure": {"cell": {"a": 8.885, "b": 5.501, "c": 4.856}, "sites": [["Si", "8b", 0.1768, 0.1506, 0], ["O", "4a", 0, 0.2108, 0.0513], ["N", "8b", 0.2183, 0.1241, 0.6552]], "relaxed_in": "r²SCAN", "starting_structure": "a measured one from the Crystallography Open Database"}, "ground_state": {"method": "r²SCAN", "program": "our DFT code", "energy_above_hull_meV_per_atom": 0, "magnetic_order": "none"}, "notes_on_the_results": {"notes": ["VASP then relaxed the perfect cell and five of the defect's structures in DD-RSH-CAM, on the same lattice. The perfect cell's atoms moved by up to 0.10 Å, which gained 0.27 eV, and the defect's structures were given the same moves beforehand. The valence-band top is the perfect cell's highest level, moved by r²SCAN's step from its k-point to the true top. The gap of 8.13 eV is DD-RSH-CAM's by our DFT code on r²SCAN's structure, less the 0.11 eV by which relaxing narrowed it at the cell's k-point. DD-RSH-CAM's share of exact exchange falls from 100% at short range to 31% at long range, which is the inverse of the crystal's electronic permittivity, and is half way between at 0.3 Å.", "With r²SCAN, VASP also relaxed the states that are stable or nearly so in a larger supercell, of 160 atoms whose images lie 13.2 Å apart, and corrected them likewise. That changed their energies by −0.07 eV at +1, +0.01 eV at 0, −0.03 eV at −1 and −0.08 eV at −2. DD-RSH-CAM wasn't run in that cell, and its energies at those charges are given the same changes.", "As the Fermi level rises through the gap, the defect's charge goes from +1 to 0, then −1, then −2. (+1/0) lies 4.05 eV above the valence-band top and 4.09 eV below the conduction-band bottom. (0/−1) lies 4.79 eV above the valence-band top and 3.34 eV below the conduction-band bottom. (−1/−2) lies 7.30 eV above the valence-band top and 0.84 eV below the conduction-band bottom.", "Counting from the valence-band top, the study from r²SCAN's energies, in HSE06's gap of 6.6 eV, has (+1/0) at 2.99 eV; (0/−1) at 3.72 eV; (−1/−2) at 6.09 eV. That puts (+1/0) 3.62 eV, (0/−1) 2.88 eV and (−1/−2) 0.51 eV below HSE06's conduction-band bottom.", "At a charge of +1, its 3 nearest Si (at first 1.72 Å away) move by under 0.05 Å on average. At a charge of 0, with one unpaired electron and 58% of the atoms' spin on two Si, its 3 nearest Si (at first 1.72 Å away) move by up to 0.1 Å outwards and 0.2 Å inwards. At a charge of −1, its 3 nearest Si (at first 1.72 Å away) move by up to 0.4 Å inwards. At a charge of −2, with one unpaired electron and 42% of the atoms' spin on two Si, its 3 nearest Si (at first 1.72 Å away) move by up to 0.5 Å inwards.", "The defect's own relaxation in DD-RSH-CAM gained 0.03 eV at +1, 0.03 eV at 0, 0.03 eV at −1, 0.03 eV at −2 and 0.04 eV at −3.", "At a charge of +1 the defect can capture an electron from the conduction-band bottom, which frees 4.09 eV. The atoms then move, by 2.9 amu^½ Å in mass-weighted distance, and give 1.42 eV to phonons, so the emission peaks at 2.67 eV. Of that relaxation, 0.29 eV is the correction for the cell's size, mostly for the ions' polarisation beyond it. The motion and its forces are only those within the cell. By the forces that set off that motion, the phonons' mean energy is 82 meV, and so the Huang–Rhys factor is 17. That makes the band 0.80 eV wide at half its height in the cold, and 0.84 eV at 300 K. The two states' parabolas cross 1.3 eV up, which is the classical barrier to capture without light. Any error in DD-RSH-CAM's gap passes into these energies. Stiff modes rule the phonons' mean energy, so the Huang–Rhys factor is a lower bound. This hybrid's light wasn't checked against measurement.", "The study in r²SCAN has these doubts, which the hybrid hasn't tested. With the Fermi level at the valence-band top, O on N's site and a distant vacancy of O together cost 3.8 eV less, so there this vacancy may turn into such a pair."]}, "run_times": {"this_property": ["Our DFT code, r²SCAN DFPT permittivity and Born charges with their ground state (10 atoms, 72 k-points, further k-points of its own for the field's response): 9 s on 4 vCPUs (AMD EPYC).", "Our DFT code, RPA@r²SCAN dielectric matrix at one q-point with its ground state (10 atoms, 6 k-points, 1,065 empty bands, 150 eV screening cutoff): 17 s on 16 vCPUs (AMD EPYC).", "Our DFT code, DD-RSH-CAM single point (10 atoms, 60 k-points): 16 s on 16 vCPUs (AMD EPYC).", "Our DFT code, DD-RSH-CAM's screened stand-in single point with band energies (10 atoms, 60 k-points, bands at 2 k-points): 23 s on 16 vCPUs (AMD EPYC).", "Our DFT code, r²SCAN single point (10 atoms, 72 k-points): 4 s on 4 vCPUs (AMD EPYC).", "Our DFT code, HSE06 single point with band energies (10 atoms, 60 k-points, bands at 2 k-points): 28 s on 16 vCPUs (AMD EPYC).", "Our DFT code, r²SCAN single point with band energies (10 atoms, 180 k-points, bands at 4 k-points): 5 s on 4 vCPUs (AMD EPYC).", "Our DFT code, r²SCAN DFPT Γ-point phonons, permittivity and Born charges with their ground state (10 atoms, 72 k-points, further k-points of its own for the field's response): 14 s on 16 vCPUs (AMD EPYC).", "pydefect, finite-size charge corrections, 27 runs: 2 to 3 s each on 4 vCPUs, summing to 56 s.", "Its runs, timed or not, include those on the perfect crystal, and the semilocal search for the defect's structures."]}}